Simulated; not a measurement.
{"material": "amorphous Zn₅₇Sn₄₃ oxide", "family": "amorphous oxide semiconductors", "design": {"base": "Sn", "second": "Zn", "second_percent": 57, "third": null, "third_percent": 0, "fourth": null, "fourth_percent": 0}, "nominal_atomic_percent": {"O": 58.85, "Sn": 17.7, "Zn": 23.46}, "method": "One cell of this glass, which learned potentials quenched from the melt and DFT then relaxed. One cell's values scatter about the glass's. Springs kept the hot anions from pairing. So fast a quench leaves more disorder than a real glass has, and the composition may really crystallise or unmix. VASP then calculated the cells in r²SCAN+rVV10 at one k-point, without spin. A cell counts as relaxed if no force is over 0.15 eV/Å. A learned potential proposes how the ions follow a strain or a field, and directions in which it slides are pinned. That can leave one cell's modulus a fifth too high. The moduli are Voigt's averages, an upper bound. Neighbours are counted within 1.32 times the cation's usual distance to its three nearest anions, and their means are over the cations. The mean bond length averages each kind of bond's median. The formation energy is from the elements' crystals and molecules, whose runs had their own cutoff and k-meshes, with no correction. The electrons' responses are plain r²SCAN's. ε∞ is from our DFT code, by perturbation theory on a 3×3×3 mesh, with the cells as VASP had relaxed them. The ions' part of κ is VASP's, with Born charges from a finite field at one k-point. The spectrum is VASP's, of independent electrons on a 3×3×3 mesh, with the empty bands raised by HSE06's shift. Tauc's line is fitted where α is 30,000 to 200,000 per cm, and no gap is given where it ends well below the cells' lowest transitions. The index is at 633 nm, from our DFT code's ε∞, with that spectrum's dispersion.", "check_against_measurements": {"summary": "Against measurements on dense films and bulk glasses of oxides and oxynitrides, this method's mean error, and its root-mean-square error in a change, were: density 1% low and 5% (45 cases); Young's modulus 18% low and 21% (29 cases); index 1% high and 3% (34 cases); dielectric constant κ 3% low and 37% (76 cases); Tauc gap 13% low and 23% (31 cases, and 1 with no value). Over amorphous materials of all sorts, they were 1% high and 2% for 50 bond lengths, and 1% high and 13% for 53 coordination numbers. No formation energy or thermal conductivity was compared. Those cases had ε∞ from VASP's finite field at one k-point, so the index and κ with our DFT code's ε∞ haven't been compared with measurements.", "properties": {"density": {"bar": "met", "least_change_taken_as_resolved": "12%"}, "Young's modulus": {"bar": "missed, with an error in a change of 21% (23% among films), against a bar of 11% and 64% for predicting no change", "least_change_taken_as_resolved": "26%"}, "refractive index": {"bar": "missed, with an error in a change of 4.1% among films, against a bar of 3.5% and 19% for predicting no change", "least_change_taken_as_resolved": "7%"}, "dielectric constant κ": {"bar": "missed, with an error in a change of 37% (45% among films), against a bar of 15% and 90% for predicting no change", "least_change_taken_as_resolved": "57%"}, "mean bond length": {"bar": "missed, with an error in a change of 2.7% among films, against a bar of 2% and 22% for predicting no change", "least_change_taken_as_resolved": "4%"}, "mean coordination number": {"bar": "missed, with an error in a change of 13% (15% among films), against a bar of 10% and 69% for predicting no change", "least_change_taken_as_resolved": "17%"}}}, "atoms_in_the_cell": {"O": 60, "Sn": 18, "Zn": 24}, "density_g_per_cm3": 6.296, "youngs_modulus_gpa": 113.392, "mean_coordination": 5.024, "mean_bond_length_angstrom": 2.032, "formation_energy_ev_per_atom": -1.695, "static_dielectric_constant": 15.9, "refractive_index": 2.149, "bulk_modulus_gpa": 124.163, "shear_modulus_gpa": 42.066, "electronic_dielectric_constant": 4.363, "hse06_gap_between_levels_at_gamma_ev": 2.338, "failures": [], "structure_from_the_learned_potential": {"cubic_cell_side_angstrom": 10.74, "positions_angstrom": {"O": [[9.413, 2.46, 1.575], [9.673, 5.9, 5.181], [5.776, 9.391, 3.604], [6.992, 7.548, 5.581], [5.141, 2.166, 5.755], [8.323, 7.67, 0.204], [1.25, 7.386, 4.016], [2.041, 5.476, 5.88], [1.091, 4.618, 0.117], [10.039, 0.704, 4.212], [6.666, 4.159, 1.593], [5.46, 1.534, 8.63], [1.312, 2.275, 2.061], [5.047, 9.322, 9.368], [8.228, 5.441, 7.598], [9.288, 8.378, 3.365], [10.045, 8.615, 6.221], [4.031, 4.239, 3.692], [2.971, 0.4, 7.298], [0.24, 6.347, 8.019], [3.302, 6.179, 1.99], [9.513, 5.466, 2.136], [4.56, 7.288, 7.118], [3.508, 3.931, 7.87], [4.969, 10.029, 6.155], [10.305, 3.232, 6.236], [5.626, 6.495, 0.858], [4.44, 0.655, 0.841], [10.636, 0.486, 7.393], [2.978, 6.428, 9.479], [8.793, 5.259, 10.264], [2.057, 9.598, 9.714], [5.731, 4.924, 6.407], [8.047, 10.359, 9.376], [3.699, 8.888, 1.796], [4.01, 1.196, 3.379], [1.331, 10.349, 1.792], [7.058, 6.917, 2.83], [7.569, 3.975, 4.277], [9.367, 10.34, 1.244], [3.996, 3.748, 0.327], [6.428, 9.329, 1.152], [8.753, 2.475, 9.351], [6.853, 1.504, 0.75], [1.153, 2.737, 8.302], [1.203, 4.52, 3.299], [6.255, 6.749, 9.192], [2.092, 2.184, 5.264], [0.042, 0.629, 10.123], [10.364, 8.643, 9.196], [2.654, 9.846, 4.739], [7.04, 1.225, 3.518], [2.019, 8.02, 6.847], [0.681, 7.659, 0.948], [2.832, 1.633, 10.008], [5.926, 3.981, 9.334], [4.119, 7.224, 4.265], [8.009, 8.099, 8.151], [8.041, 10.489, 6.133], [7.51, 2.829, 6.852]], "Sn": [[9.347, 6.784, 9.093], [0.322, 9.505, 0.231], [2.633, 5.811, 3.86], [6.495, 6.639, 7.223], [9.207, 9.765, 7.714], [8.663, 4.278, 5.913], [1.582, 0.756, 8.704], [0.114, 3.948, 1.682], [5.194, 2.252, 10.475], [0.466, 6.954, 6.038], [6.825, 8.672, 9.92], [5.178, 7.735, 2.458], [8.735, 1.086, 10.713], [3.666, 8.473, 5.805], [5.65, 0.287, 2.415], [7.675, 5.846, 1.184], [3.622, 0.823, 5.343], [5.42, 3.217, 7.478]], "Zn": [[7.816, 4.081, 9.105], [6.661, 9.403, 5.325], [3.773, 9.547, 0.021], [1.721, 7.832, 8.767], [10.617, 0.896, 2.449], [4.723, 10.613, 8.049], [2.567, 2.865, 3.437], [8.164, 8.918, 1.931], [10.572, 7.067, 2.619], [2.18, 9.094, 3.012], [9.57, 9.724, 4.707], [2.063, 6.288, 0.49], [2.343, 3.58, 9.734], [4.746, 4.719, 1.826], [8.281, 6.938, 4.315], [4.787, 5.711, 9.966], [7.695, 2.827, 2.566], [10.006, 2.447, 8.005], [7.216, 1.471, 5.457], [5.668, 4.014, 4.635], [1.822, 3.614, 6.657], [0.274, 1.472, 5.57], [3.316, 5.852, 7.534], [2.518, 1.11, 1.128]]}}, "structure_relaxed_by_dft": {"cubic_cell_side_angstrom": 10.716, "positions_angstrom": {"O": [[9.382, 2.457, 1.569], [9.667, 5.888, 5.18], [5.75, 9.381, 3.593], [6.984, 7.525, 5.564], [5.142, 2.17, 5.739], [8.316, 7.65, 0.206], [1.248, 7.377, 4.007], [2.043, 5.471, 5.869], [1.073, 4.62, 0.104], [9.999, 0.725, 4.198], [6.65, 4.143, 1.601], [5.459, 1.521, 8.606], [1.309, 2.272, 2.037], [5.04, 9.299, 9.345], [8.221, 5.427, 7.596], [9.283, 8.36, 3.363], [10.036, 8.603, 6.21], [4.023, 4.236, 3.697], [2.96, 0.399, 7.275], [0.252, 6.331, 8.004], [3.288, 6.167, 1.986], [9.483, 5.442, 2.147], [4.559, 7.291, 7.108], [3.5, 3.92, 7.849], [4.968, 10.022, 6.13], [10.293, 3.227, 6.206], [5.61, 6.481, 0.856], [4.414, 0.632, 0.84], [10.606, 0.486, 7.374], [2.975, 6.405, 9.451], [8.788, 5.235, 10.259], [2.047, 9.578, 9.691], [5.727, 4.915, 6.401], [8.026, 10.334, 9.359], [3.676, 8.858, 1.789], [4.015, 1.218, 3.37], [1.318, 10.317, 1.789], [7.051, 6.918, 2.819], [7.565, 4.001, 4.269], [9.334, 10.313, 1.244], [3.971, 3.731, 0.352], [6.409, 9.3, 1.149], [8.732, 2.469, 9.336], [6.815, 1.489, 0.745], [1.134, 2.737, 8.286], [1.192, 4.515, 3.289], [6.247, 6.724, 9.182], [2.095, 2.188, 5.246], [0.038, 0.632, 10.1], [10.339, 8.626, 9.172], [2.651, 9.838, 4.717], [7.023, 1.232, 3.52], [2.019, 8.021, 6.829], [0.655, 7.628, 0.929], [2.844, 1.638, 9.969], [5.895, 3.97, 9.325], [4.115, 7.209, 4.255], [7.991, 8.077, 8.129], [8.027, 10.463, 6.127], [7.508, 2.823, 6.843]], "Sn": [[9.333, 6.76, 9.081], [0.306, 9.481, 0.229], [2.628, 5.795, 3.854], [6.485, 6.631, 7.212], [9.184, 9.74, 7.699], [8.651, 4.278, 5.913], [1.574, 0.762, 8.68], [0.109, 3.939, 1.671], [5.146, 2.23, 10.448], [0.472, 6.945, 6.027], [6.812, 8.647, 9.902], [5.165, 7.721, 2.452], [8.702, 1.086, 10.698], [3.666, 8.468, 5.786], [5.645, 0.295, 2.399], [7.656, 5.83, 1.183], [3.619, 0.83, 5.329], [5.412, 3.207, 7.465]], "Zn": [[7.786, 4.071, 9.105], [6.663, 9.378, 5.297], [3.75, 9.508, 0.011], [1.72, 7.814, 8.743], [10.586, 0.897, 2.438], [4.713, 10.582, 8.023], [2.576, 2.849, 3.407], [8.144, 8.886, 1.939], [10.55, 7.037, 2.618], [2.158, 9.056, 3.006], [9.575, 9.709, 4.693], [2.059, 6.282, 0.484], [2.328, 3.594, 9.704], [4.737, 4.708, 1.835], [8.273, 6.906, 4.304], [4.769, 5.678, 9.951], [7.692, 2.833, 2.589], [9.96, 2.428, 7.968], [7.218, 1.451, 5.457], [5.662, 3.99, 4.628], [1.797, 3.612, 6.642], [0.291, 1.464, 5.553], [3.321, 5.84, 7.502], [2.497, 1.087, 1.108]]}}, "run_times": ["melt and quench on the learned potential PET-MAD-S 1.6 (100 atoms): 2,194 s on 16 vCPUs (Intel Xeon).", "r²SCAN response to a field in our DFT code, 4 runs (100 to 102 atoms): 27 to 34 s each on one H100."]}